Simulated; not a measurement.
{"formula": "C20H32CoN6O12", "space_group": "P-1", "property": "band gap", "method": {"name": "HSE06, without phonons or spin–orbit coupling", "program": "dft", "known_error": "In our tests on 44 magnetic insulators of 3d metals, HSE06 missed the measured gap, mostly an edge of absorption, by 0.7 eV on average, and was usually too wide."}, "notes": ["The least direct gap is taken within one spin.", "Excitations within a partly filled d shell can absorb light far below this gap.", "Coordinates of k are in the reciprocal axes of the conventional cell.", "The remaining notes are on the crystal's structure and ground state.", "r²SCAN+rVV10 can choose the wrong magnetic order, or give one to a crystal that really has none."], "caution": "The crystal's structure or ground state is in some doubt; see the notes after the results.", "structure": {"cell": {"a": 7.616, "b": 8.455, "c": 10.689, "alpha": 93.43, "beta": 100.83, "gamma": 109.43}, "sites": [["N", "2i", 0.1253, 0.823, 0.9748], ["N", "2i", 0.2938, 0.9115, 0.6507], ["N", "2i", 0.3702, 0.4441, 0.6136], ["H", "2i", 0.0148, 0.5606, 0.1993], ["H", "2i", -0.0148, 0.1307, 0.7807], ["H", "2i", 0.0795, 0.3955, 0.6039], ["H", "2i", 0.1527, 0.0572, 0.8007], ["H", "2i", 0.152, 0.4268, 0.457], ["H", "2i", 0.1816, 0.8496, 0.4129], ["H", "2i", 0.2131, 0.6031, 0.5769], ["H", "2i", 0.243, 0.1952, 0.5244], ["H", "2i", 0.3154, 0.4671, 0.9008], ["H", "2i", 0.2855, 0.5652, 0.2681], ["H", "2i", 0.3222, 0.9299, 0.3292], ["H", "2i", 0.3869, 0.9518, 0.0958], ["H", "2i", 0.4008, 0.2239, 0.6768], ["H", "2i", 0.4942, 0.2802, 0.5397], ["H", "2i", 0.5262, 0.7334, 0.0493], ["H", "2i", 0.4933, 0.6836, 0.7107], ["Co", "1a", 0, 0, 0], ["C", "2i", -0.0136, 0.316, 0.108], ["C", "2i", 0.0784, 0.5532, 0.8639], ["C", "2i", 0.1936, 0.4697, 0.56], ["C", "2i", 0.1792, 0.3122, 0.1639], ["C", "2i", 0.2641, 0.569, 0.9208], ["C", "2i", 0.3033, 0.8376, 0.0298], ["C", "2i", 0.3154, 0.4507, 0.2492], ["C", "2i", 0.3795, 0.7142, 1.0042], ["C", "2i", 0.3776, 0.276, 0.5866], ["C", "2i", 0.4866, 0.4362, 0.3074], ["O", "2i", 0.0965, 0.1275, 0.8442], ["O", "2i", 0.1332, 0.8677, 0.5755], ["O", "2i", 0.2115, 0.1798, 0.1312], ["O", "2i", 0.1984, 0.8423, 0.3244], ["O", "2i", 0.3139, 0.9641, 0.7664], ["O", "2i", 0.4347, 0.9027, 0.6101]], "relaxed_in": "r²SCAN+rVV10", "starting_structure": "a measured one from the Crystallography Open Database"}, "values": {"band_gap_eV": 2.71, "gap_type": "between opposite spins", "valence_top_at": "zone-boundary point k = (−0.5, 0.5, 0.5)", "conduction_bottom_at": "zone-boundary point k = (0.5, 0, −0.5)", "least_direct_gap_eV": 2.84, "least_direct_gap_at": "zone-boundary point k = (0.5, 0, 0)"}, "ground_state": {"method": "r²SCAN+rVV10", "program": "dft", "energy_above_hull_meV_per_atom": 281, "band_gap_eV": 1.38, "magnetic_order": "ferromagnetic", "kind_of_order_is_decided_in_this_method": false}, "notes_on_the_results": {"notes": ["The valence top is in the minority spin, and the conduction bottom in the other.", "The remaining notes are on the crystal's structure and ground state.", "Its volume ends 7% smaller than in the measured structure from which it began. The calculation leaves out thermal and zero-point expansion.", "The magnetic order is undecided, since the lowest states are too close to rank with confidence. The spins lie 7.6 Å or more apart and hardly couple, so they would be paramagnetic at all but the lowest temperatures.", "With one of its ions in another spin state, the crystal lies lower than in the state to which the values belong."]}, "run_times": {"this_property": ["HSE06 single point with band energies (71 atoms, 18 k-points, bands at 6 k-points, spin-polarised): 2.3 min on 32 vCPUs (Intel Xeon)."]}}